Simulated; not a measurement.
{"formula": "Y3Sc3IrSi2", "space_group": "P-62m", "property": "optical response and colour of a metal", "method": {"name": "r²SCAN", "program": "dft", "known_error": "In our tests on 21 metals, its reflectance near 633 nm missed the measured one by 4 percentage points in the median, but by 19 to 28 in copper, TiN and AuAl₂, and in an earlier test by 38 in VN."}, "notes": ["The spectrum is that of independent particles, without local fields or spin–orbit coupling. The free electrons' damping isn't calculated, but taken as 0.1 eV. The transitions between bands are smeared by 0.1 eV, and their lifetimes, which would smooth peaks and dips, are left out.", "A reflectance is a flat surface's at normal incidence, and the colour is that of its mirror reflection in daylight. They and ε are means over polarisations. The film is free-standing and has that mean ε, and the sunlight is AM1.5G. The sphere is far smaller than the wavelength, and a value for a range is a mean over photon energy. The dip is the lowest clear local minimum from 390 to 750 nm, and its place is only rough.", "These are the figures of the magnetic order that is given, and can change much with that order. The plasma energy and colour can be far off if the moments are false.", "The lowest plasmon is taken as the first energy at which ε₁ rises through zero with an ε₂ under 2, or under 5 if that zero is sharp. The strongest peak of energy loss can lie far higher. Over 8 eV ε₁ often grazes zero, so the plasmon can be many eV wide, and another zero could have counted. Its energy hasn't been tested against measurement."], "caution": "The crystal's structure or ground state is in some doubt; see the notes after the results.", "values": {"unscreened_plasma_energy_of_free_electrons_eV": 1.76, "least_unscreened_plasma_energy_over_polarisations_eV": 1.51, "polarisation_of_plasmon_and_onset": "along c", "lowest_plasmon_eV": 14.25, "interband_onset_eV": null, "reflectance_percent": {"450 nm": 42, "550 nm": 43, "633 nm": 46, "650 nm": 47}, "permittivity_at_633_nm": {"ε1": 0.36, "ε2": 12}, "dip_in_reflectance": {"wavelength_nm": 410, "reflectance_percent": 40}, "interband_ε2": {"0.5 eV": 28, "0.75 eV": 34, "1 eV": 38, "1.25 eV": 32, "1.5 eV": 21, "2 eV": 11, "3 eV": 11, "5 eV": 7.2}, "colour_CIELAB": {"L*": 71, "a*": 0, "b*": 1, "C*": 1}, "sunlight_absorbed_by_an_opaque_piece_percent": 49, "daylight_through_a_10_nm_film_percent": 35, "width_of_hyperbolic_range_eV": 0.0, "absorption_of_a_small_sphere_in_water_um2_per_um3": {"400 to 700 nm": 17, "700 to 1350 nm": 6.2}, "mean_interband_ε2_from_800_to_2500_nm": 31}, "structure": {"cell": {"a": 7.475, "c": 4.204}, "sites": [["Y", "3f", 0.4118, 0, 0], ["Sc", "3g", 0.7584, 0, 0.5], ["Ir", "1a", 0, 0, 0], ["Si", "2d", "1/3", "2/3", 0.5]], "relaxed_in": "r²SCAN", "starting_structure": "a guess, made by putting other elements into another crystal's structure, and relaxing or resizing it with learned potentials"}, "ground_state": {"method": "r²SCAN", "program": "dft", "energy_above_hull_meV_per_atom": 0, "magnetic_order": "ferromagnetic"}, "notes_on_the_results": {"notes": ["The free electrons' plasma energy is 1.76 eV (1.5 across c and 2.2 along c). The plasmon is given for light polarised along c, where the crystal conducts best. That polarisation's ε₁ first rises through zero at 0.52 eV, but with an ε₂ of 26 that is too damped to count as a plasmon. The lowest zero that is sharp, or has little loss, is the plasmon at 14.25 eV.", "Up to 8 eV, the mean ε₂ of the transitions between bands has local peaks of 38 at 1.0 eV and 9.5 at 5.7 eV. For light polarised along c, the ε₂ of the transitions between bands is already over 1 at 0.3 eV, the lowest energy that is looked at, so no onset is given. A clear window, in which it stays under 1 just above the plasmon, is looked for only where the plasmon lies under 5 eV.", "At 633 nm, by axis, ε is −2.9 + 13i across c and 6.8 + 9.1i along c. Depending on the polarisation, it reflects 51% across c and 34% along c, a contrast of 17 points.", "The absorption of a small sphere of it in water has no strong, clear peak between 0.5 and 5 eV, but rises to 52 μm² per μm³ by 5 eV. The sphere's plasmon needs ε₁ near −3.5 and a small ε₂.", "From 3.33 eV to 4.04 eV, ε₁ is negative for one polarisation and positive for another, and that is the widest of several such stretches. But to count as hyperbolic it has to be larger in size than ε₂ in both, and no such range is 0.05 eV wide. Within that stretch it comes nearest at 3.48 eV, where ε is −2.6 + 11i across c and 5.6 + 10i along c.", "The remaining notes are on the crystal's structure and ground state.", "DFT often gives a metal weak moments that the real one lacks, so this one's may not be real."]}, "run_times": {"this_property": ["r²SCAN single point with independent-particle optics (9 atoms, 588 k-points, 93 empty bands, k·p interpolation between the k-points, spin-polarised): 49 min on 4 vCPUs (AMD EPYC)."]}}